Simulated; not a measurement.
{"formula": "Gd5Sn3", "space_group": "P6_3/mcm", "property": "Bader charges", "method": {"name": "r²SCAN, with Bader's analysis of the density", "program": "our DFT code", "known_error": "In our tests on over 100 crystals, our DFT code's and VASP's mean charges of an element differed by 0.01 e in the median, and by about 0.3 e at most, in perchlorates, where our DFT code's match a calculation with all the electrons."}, "notes": ["Sites are numbered by element in the order of the structure's list, and are given only where an element's atoms differ by 0.05 e or more.", "A Bader charge is not an oxidation state: in a salt it's usually smaller, and in an alloy it also counts how the atoms share the space.", "Our own script averages the atoms' charges, and gives any maximum of the density on a bond between two like atoms of a non-metal or metalloid to those atoms.", "Electrons between the atoms, as in an electride, count as an atom's unless the density has a maximum there.", "The values leave out spin–orbit coupling.", "The remaining notes are on the crystal's structure and ground state.", "r²SCAN can choose the wrong magnetic order in a metal."], "caution": "The crystal's structure or ground state is in some doubt; see the notes after the results.", "structure": {"cell": {"a": 9.147, "c": 6.561}, "sites": [["Gd", "4d", "1/3", "2/3", 0], ["Gd", "6g", 0.2599, 0, 0.25], ["Sn", "6g", 0.616, 0, 0.25]], "relaxed_in": "r²SCAN", "starting_structure": "a calculated one from the Open Quantum Materials Database"}, "values": {"mean_charges_e": {"Gd": 1.25, "Sn": -2.08}, "charges_of_unlike_sites_e": {"Gd1": 1.21, "Gd2": 1.28}, "mean_basin_volumes_Å3": {"Gd": 22.7, "Sn": 41.4}}, "ground_state": {"method": "r²SCAN", "program": "our DFT code", "energy_above_hull_meV_per_atom": 20, "magnetic_order": "ferromagnetic"}, "notes_on_the_results": {"notes": ["The remaining notes are on the crystal's structure and ground state.", "The crystal lies 20 meV per atom above another structure of this formula, one built by analogy with a form of Ce₅Sn₃, in space group I4/mcm."]}, "run_times": {"this_property": ["Our DFT code, r²SCAN single point with Bader charges (16 atoms, 288 k-points, spin-polarised): 94 s on 16 vCPUs (AMD EPYC)."]}}